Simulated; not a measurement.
{"title": "On bare rutile TiO₂(110), one Ti atom takes 4 SCH₃", "sort": "removal by an acid", "process": "A model of a step in thermal atomic layer etching. Materials and reagents are varied systematically, so this pair needn't be a known or workable etch.", "surface": "bare rutile TiO₂(110). The reacting atom is one of the top Ti atoms, chosen for its low coordination. It starts with 5 O as neighbours.", "notation": "Each energy is that of its equation's right side less the left, so it's negative where energy is released. What isn't in square brackets is a gas.", "series": [{"series": "On oxides, a metal atom takes 4 SCH₃", "what_changes": "the surface", "here": "bare rutile TiO₂(110)"}, {"series": "On the (110) face of a rutile dioxide, a metal atom takes 4 SCH₃", "what_changes": "the compound", "here": "TiO₂"}, {"series": "On bare rutile TiO₂(110), one Ti atom takes 4 of an anionic ligand", "what_changes": "the ligand", "here": "SCH₃"}, {"series": "On bare rutile TiO₂(110), one Ti atom takes one SCH₃ after another", "what_changes": "their number", "here": 4}, {"series": "On oxides, a metal atom takes as many SCH₃ as its valence", "what_changes": "the surface", "here": "bare rutile TiO₂(110)"}], "method": {"slab": "The slab was cut from the bulk crystal, with 3 trilayers, of which the lowest is held. Its back has split water, which stands in for the crystal below. For this record DFT relaxed all but the 54 held atoms of the slab's 126 (Ti₃₆H₁₂O₇₈), in a periodic cell of 10.97 by 10.97 Å at 72° (1.15 nm²) that is 30 Å high.", "dft": "Plane-wave PAW DFT in our DFT code, with a cutoff of 570 eV (around which the plane waves fade out), the Γ point alone, Gaussian smearing of 0.02 eV and a dipole correction. Each gas is one molecule in a box, at the same cutoff. Structures were converged on r²SCAN+rVV10's own forces, to 0.03 eV/Å unless a doubt says otherwise, by our optimiser, in which a learned potential only chooses the next point. Each energy is then a single point with a search for lower electronic states, magnetic ones included. The values in HSE06-D3(BJ), rev-vdW-DF2, RPBE and ωB97M-V are such single points on r²SCAN+rVV10's structures, and not those methods' own minima or saddles. RPBE has no dispersion term, so can put a state that dispersion binds, as it does a large adsorbed molecule, far too high.", "search": "Each changed surface was searched with the potential PET-MAD-S 1.6, learned from r²SCAN without spin, with D3(BJ) added, in 576 to 672 relaxations from random starts, short hot dynamics, ligands placed anew, hops of anions and hops of protons. Only forms in which every ligand is whole and bonded to the reacting atom, and no other metal atom has moved by over 1.6 Å, were counted. Those counts include a deeper search, from new starts and with more moves of anions, for the surface with 3 SCH₃ on its Ti atom and 3 H on its O atoms, the surface with 4 SCH₃ on its Ti atom and 4 H on its O atoms and the surface without its Ti atom and with 4 H in its place. The vacancy was also searched without the limit on moves, which gained 0.1 eV at most. More starts were then made from these states' forms and their relatives' (with other ligands, or more or fewer, on this slab or a like one), and most were first relaxed and ranked with a second learned potential. Such a start led DFT to the given form of [the surface with 3 SCH₃ on its Ti atom and 3 H on its O atoms]. This record's counts and times leave out that ranking, and the starts that weren't kept. Molecules' shapes and spins were searched with the learned potential OrbMol-v2. DFT relaxed the lowest one or few of each, and its own lowest is given. A lower form may exist.", "crystal": "The bulk crystal is TiO₂ in the space group P4_2/mnm, relaxed in r²SCAN+rVV10, with a 4×4×7 mesh of k-points."}, "known_errors": ["This sort missed our check against whether acetylacetone etches oxide powders continuously, a little or not at all, which tests only an order. Over 9 cases, the energy of an atom's whole removal from one flat face in r²SCAN+rVV10 put 7 of 20 like pairs (35%) in the measured order, where the mark was 75% and chance gives 50%. So these energies alone don't tell which oxides an acid etches. No other acid was tested. Split afterwards, 4 of 6 pairs of one valence were right, but only 3 of the other 14. The likely reason is that these energies lack the entropy of the gas that is used up, and so favour a metal that takes more ligands.", "A search with twice the effort and another seed led DFT to a form of one of the changed surfaces over 0.1 eV lower in 11 of 46 repeated cases (by up to 1.33 eV). Those repeats were made without any deeper search. On halides, slabs with 1.5 to 2.1 times the atoms changed 12 cases' energies by 0.076 eV on average (2.1% of their mean size), and by at most 0.22. VASP, on the same structures and where it found the same total moments, changed 26 cases' energies by 0.035 eV on average (1.3% of their mean size), and by at most 0.18. A finer k-mesh changed 24 cases' energies by 0.007 eV on average (0.2% of their mean size), and by at most 0.08.", "With two or more ligands on the atom, one search alone can miss a far lower form. ", "Molecules and crystals passed our check of the changes between like cases, against measured or tabulated enthalpies, which include the vibrations that these energies lack. r²SCAN+rVV10's mean errors, with their shares of the enthalpies' mean size, were 0.17 eV (5%) for 19 sublimations of halides, 0.10 eV (9%) for 13 gaseous dimers and adducts, 0.31 eV (33%) for 9 gas reactions that each exchange two to four F for Cl (half of it from InF₃ alone) and 0.33 eV (35%) for 4 reactions that form gaseous acetylacetonates. In the first two groups its values mostly lie above the enthalpies. On r²SCAN+rVV10's structures the four shares were 4, 8, 50 and 52% in HSE06-D3(BJ); 11, 10, 39 and 46% in rev-vdW-DF2; 43, 42, 41 and 53% in RPBE; 4, 5, 35 and 24% in ωB97M-V.", "Energies are electronic ones, extrapolated to no smearing, with no zero-point, thermal or entropy terms and no spin–orbit coupling. They hold for this slab and coverage, and the slab's size wasn't varied for this case.", "These are differences between minima. No barrier was calculated, nor any decomposition of the ligands, and each gas is the one written molecule, though some would condense or form larger ones."], "doubts": ["Some of these results are doubtful; see the notes after them."], "values": [{"quantity": "energy to take up the last ligand from its acid", "definition": "[the surface with 3 SCH₃ on its Ti atom and 3 H on its O atoms] + CH₃SH → [the surface with 4 SCH₃ on its Ti atom and 4 H on its O atoms]", "eV": {"r²SCAN+rVV10": -0.18, "HSE06-D3(BJ)": -0.21, "rev-vdW-DF2": -0.11, "RPBE": 0.7}, "agreement": "The 3 methods with dispersion agree on the sign, and span 0.10 eV, or 56% of r²SCAN+rVV10's value. RPBE, without dispersion, has the opposite sign to r²SCAN+rVV10."}, {"quantity": "energy for the atom to leave with its ligands", "definition": "[the surface with 4 SCH₃ on its Ti atom and 4 H on its O atoms] → [the surface without its Ti atom and with 4 H in its place] + Ti(SCH₃)₄", "eV": {"r²SCAN+rVV10": 3.07, "HSE06-D3(BJ)": 3.6, "rev-vdW-DF2": 2.73, "RPBE": 0.1}, "agreement": "The 3 methods with dispersion agree on the sign, and span 0.87 eV, or 28% of r²SCAN+rVV10's value. RPBE, without dispersion, has the same sign as r²SCAN+rVV10."}, {"quantity": "energy of the whole removal from this site", "definition": "[the starting surface] + 4 CH₃SH → [the surface without its Ti atom and with 4 H in its place] + Ti(SCH₃)₄", "eV": {"r²SCAN+rVV10": 0.55, "HSE06-D3(BJ)": 0.71, "rev-vdW-DF2": 0.64, "RPBE": 1.16, "ωB97M-V": 0.85}, "agreement": "The 4 methods with dispersion agree on the sign, and span 0.30 eV, or 55% of r²SCAN+rVV10's value. RPBE, without dispersion, has the same sign as r²SCAN+rVV10."}, {"quantity": "energy of the whole removal from the bulk crystal", "definition": "[one Ti atom's share of the bulk crystal] + 4 CH₃SH → Ti(SCH₃)₄ + 2 H₂O", "eV": {"r²SCAN+rVV10": 2.43, "HSE06-D3(BJ)": 2.42, "rev-vdW-DF2": 2.15, "RPBE": 1.58, "ωB97M-V": 2.75}, "agreement": "The 4 methods with dispersion agree on the sign, and span 0.60 eV, or 25% of r²SCAN+rVV10's value. RPBE, without dispersion, has the same sign as r²SCAN+rVV10."}], "notes": ["In the search for the surface with 3 SCH₃ on its Ti atom and 3 H on its O atoms, the learned potential met a form 1.39 eV below the given one, in which a ligand broke up or bonded to another atom than a metal's, and which DFT didn't calculate. That form was passed over, so the state may be metastable.", "With 3 SCH₃, the Ti atom has moved 5.3 Å from its site, and is already partly removed.", "In the search for the surface with 4 SCH₃ on its Ti atom and 4 H on its O atoms, the learned potential met a form 0.64 eV below its own lowest, in which a ligand broke up or bonded to another atom than a metal's, and which DFT didn't calculate. That form was passed over, so the state may be metastable.", "With 4 SCH₃, the Ti atom has moved 5.4 Å from its site, and is already partly removed."], "states": {"about": "All of these are r²SCAN+rVV10's, unless a key names another method. An atom's number is its place in the cell, and a bonded neighbour is any atom within about 1.3 times the sum of the covalent radii. A slab's gap and edges are those of the whole thin slab at its k-points, surface states and underside included, so they aren't the material's own. Where a molecule has no bound empty level, its LUMO is a state of its box. The dipole is the whole cell's, and is positive where its positive end is on top. Numbers differ from state to state. Positions are those of the reacting atom, its ligands and their bonded neighbours, or of the atoms around a vacancy, with the vacuum along +z.", "each": [{"state": "the starting surface", "formula": "Ti₃₆H₁₂O₇₈", "bonded_neighbours_Å": {"Ti98": "O86 1.79, O110 1.94, O109 1.94, O119 1.94, O118 1.94"}, "bonds_that_tie_it_to_the_surface_Å": {"Ti98": [1.79, 1.94, 1.94, 1.94, 1.94]}, "bader_charges_e": {"Ti98": 2.33}, "gap_eV": {"r²SCAN+rVV10": 2.27, "HSE06-D3(BJ)": 3.43}, "band_edges_from_the_vacuum_eV": {"r²SCAN+rVV10": {"highest_filled": -7.53, "lowest_empty": -5.26}, "HSE06-D3(BJ)": {"highest_filled": -8.27, "lowest_empty": -4.84}}, "dipole_e_Å": -0.52}, {"state": "the surface with 3 SCH₃ on its Ti atom and 3 H on its O atoms", "formula": "Ti₃₆C₃H₂₄S₃O₇₈", "other_starts_relaxed_by_dft_lie_higher_by_eV": [0.34, 0.47, 0.68, 0.71, 0.73, 0.83, 0.86], "bonded_neighbours_Å": {"Ti98": "O126 1.89, O125 1.92, O113 2.20, S140 2.28, S130 2.51, S135 2.55", "H127": "O122 0.97", "H128": "O123 0.97", "H129": "O118 0.97"}, "bonds_that_tie_it_to_the_surface_Å": {"Ti98": [1.89, 1.92, 2.2]}, "ligands'_bonds_to_metal_atoms_Å": ["SCH₃: S130–Ti98 2.51, S130–Ti102 2.59", "SCH₃: S135–Ti98 2.55, S135–Ti101 2.56", "SCH₃: S140–Ti98 2.28"], "rise_from_its_starting_place_Å": 2.33, "bader_charges_e": {"Ti98": 2.09, "S130": -0.56, "S135": -0.56, "S140": -0.46, "sum over the ligands": -1.38}, "gap_eV": {"r²SCAN+rVV10": 1.46, "HSE06-D3(BJ)": 2.34}, "dipole_e_Å": -0.16}, {"state": "the surface with 4 SCH₃ on its Ti atom and 4 H on its O atoms", "formula": "Ti₃₆C₄H₂₈S₄O₇₈", "other_starts_relaxed_by_dft_lie_higher_by_eV": [0.03, 0.35, 0.6, 0.64, 0.72, 0.74], "bonded_neighbours_Å": {"Ti98": "O125 2.05, O126 2.13, O113 2.49, S140 2.34, S145 2.34, S130 2.57, S135 2.64", "H127": "O122 0.98", "H128": "O123 0.98", "H129": "O118 0.98", "H150": "O109 0.97"}, "bonds_that_tie_it_to_the_surface_Å": {"Ti98": [2.05, 2.13, 2.49]}, "ligands'_bonds_to_metal_atoms_Å": ["SCH₃: S130–Ti98 2.57, S130–Ti102 2.56", "SCH₃: S135–Ti98 2.64, S135–Ti101 2.52", "SCH₃: S140–Ti98 2.34", "SCH₃: S145–Ti98 2.34"], "rise_from_its_starting_place_Å": 2.65, "bader_charges_e": {"Ti98": 1.96, "S130": -0.55, "S135": -0.53, "S140": -0.4, "S145": -0.37, "sum over the ligands": -1.71}, "gap_eV": {"r²SCAN+rVV10": 0.85, "HSE06-D3(BJ)": 1.64}, "band_edges_from_the_vacuum_eV": {"r²SCAN+rVV10": {"highest_filled": -5.5, "lowest_empty": -4.65}, "HSE06-D3(BJ)": {"highest_filled": -5.95, "lowest_empty": -4.32}}, "dipole_e_Å": -0.11}, {"state": "CH₃SH", "formula": "CH₄S", "bonded_neighbours_Å": {"H1": "S2 1.34"}, "bader_charges_e": {"H1": -0.06, "S2": 0.02}}, {"state": "the surface without its Ti atom and with 4 H in its place", "formula": "Ti₃₅H₁₆O₇₈", "other_starts_relaxed_by_dft_lie_higher_by_eV": [0.09, 0.17], "bonded_neighbours_Å": {"H126": "O121 0.96", "H127": "O108 0.97", "H128": "O118 0.97", "H129": "O122 0.96", "O86": "Ti68 1.83, Ti67 1.84", "O108": "H127 0.97, Ti97 1.98, Ti102 2.01", "O118": "H128 0.97, Ti98 1.96, Ti106 2.03", "O117": "Ti97 1.78, Ti105 1.89", "O109": "Ti98 1.80, Ti103 1.87"}, "gap_eV": {"r²SCAN+rVV10": 2.26, "HSE06-D3(BJ)": 3.42}, "dipole_e_Å": -0.21}, {"state": "Ti(SCH₃)₄", "formula": "TiC₄H₁₂S₄", "other_starts_relaxed_by_dft_lie_higher_by_eV": [0.06], "bonded_neighbours_Å": {"Ti1": "S12 2.26, S17 2.27, S7 2.28, S2 2.31"}, "bader_charges_e": {"Ti1": 1.79, "S2": -0.53, "S7": -0.47, "S12": -0.44, "S17": -0.47}, "homo_lumo_gap_eV": {"r²SCAN+rVV10": 2.81, "HSE06-D3(BJ)": 3.7}}, {"state": "H₂O", "formula": "H₂O", "bonded_neighbours_Å": {"H1": "O2 0.96"}, "bader_charges_e": {"H1": 0.57, "O2": -1.14}}]}, "notes_on_the_results": {"doubts": ["Binding on this face swings with the number of layers. On the bare slab, split water is bound about 0.1 eV (8%) more strongly than the mean for six and seven layers, and NH₃ within 2% of it. The slab's highest filled level lies in its lower half, about 0.3 eV inside the upper half's gap."]}, "run_times": ["r²SCAN+rVV10 relaxation in our DFT code, with the learned potential PET-MAD choosing the steps, 22 runs (126 to 150 atoms): 40 to 673 s each on 16 vCPUs (AMD EPYC, AMD EPYC 9755, Intel Xeon).", "r²SCAN+rVV10 single point in our DFT code, with a search for lower electronic states, 22 runs (126 to 150 atoms): 74 to 688 s each on 16 vCPUs (AMD EPYC, AMD EPYC 9755, Intel Xeon, Intel Xeon 6975P-C, Intel Xeon Platinum 8259CL).", "search for low forms with the learned potential PET-MAD and D3(BJ), 11 runs (129 to 150 atoms): 1,401 to 7,260 s each on 16 vCPUs (AMD EPYC, Intel Xeon).", "search for low forms with the learned potential PET-MAD and D3(BJ) (126 atoms): 2,694 s on 32 vCPUs (AMD EPYC).", "rev-vdW-DF2 single point in our DFT code, with a search for lower electronic states, 5 runs (126 to 150 atoms): 41 to 125 s each on 16 vCPUs (AMD EPYC, AMD EPYC 9755, Intel Xeon).", "RPBE single point in our DFT code, with a search for lower electronic states, 5 runs (126 to 150 atoms): 26 to 80 s each on 16 vCPUs (AMD EPYC, AMD EPYC 9755).", "HSE06-D3(BJ) single point in our DFT code, with a search for lower electronic states, 3 runs (126 to 129 atoms): 18 to 21 s each on one H200.", "ωB97M-V single point in our DFT code, with a search for lower electronic states, 2 runs (126 to 144 atoms): 35 to 45 s each on one H100.", "HSE06-D3(BJ) single point in our DFT code, with a search for lower electronic states, 2 runs (144 to 150 atoms): 21 to 26 s each on one H100.", "search for a molecule's low forms with the learned potential OrbMol-v2, 3 runs (3 to 21 atoms): 8 to 137 s each on 8 vCPUs (AMD EPYC).", "r²SCAN+rVV10 relaxation of a molecule in our DFT code, with the learned potential OrbMol-v2 choosing the steps, 4 runs (3 to 21 atoms): 14 to 164 s each on 16 vCPUs (AMD EPYC, Intel Xeon).", "r²SCAN+rVV10 single point of a molecule in our DFT code, with a search for lower electronic states, 2 runs (3 to 6 atoms): 32 to 41 s each on 8 vCPUs (AMD EPYC).", "rev-vdW-DF2 single point of a molecule in our DFT code, with a search for lower electronic states, 2 runs (3 to 6 atoms): 18 to 25 s each on 8 vCPUs (AMD EPYC).", "RPBE single point of a molecule in our DFT code, with a search for lower electronic states, 2 runs (3 to 6 atoms): 11 to 13 s each on 8 vCPUs (AMD EPYC).", "HSE06-D3(BJ) single point of a molecule in our DFT code, with a search for lower electronic states, 2 runs (3 to 6 atoms): 20 to 25 s each on 8 vCPUs (AMD EPYC).", "ωB97M-V single point of a molecule in our DFT code, with a search for lower electronic states, 2 runs (3 to 6 atoms): 66 to 85 s each on 8 vCPUs (AMD EPYC).", "ωB97M-V single point in our DFT code, with a search for lower electronic states, 2 runs (129 atoms): 35 to 38 s each on one H200.", "r²SCAN+rVV10 single point of a molecule in our DFT code, with a search for lower electronic states, 2 runs (21 atoms): 128 to 146 s each on 16 vCPUs (Intel Xeon).", "rev-vdW-DF2 single point of a molecule in our DFT code, with a search for lower electronic states (21 atoms): 70 s on 16 vCPUs (Intel Xeon).", "RPBE single point of a molecule in our DFT code, with a search for lower electronic states (21 atoms): 22 s on 16 vCPUs (Intel Xeon).", "HSE06-D3(BJ) single point of a molecule in our DFT code, with a search for lower electronic states (21 atoms): 45 s on 16 vCPUs (AMD EPYC).", "ωB97M-V single point of a molecule in our DFT code, with a search for lower electronic states (21 atoms): 118 s on 16 vCPUs (AMD EPYC).", "r²SCAN+rVV10 single point of the bulk crystal in our DFT code, with a search for lower electronic states (6 atoms): 6 s on 16 vCPUs (AMD EPYC).", "rev-vdW-DF2 single point of the bulk crystal in our DFT code, with a search for lower electronic states (6 atoms): 5 s on 16 vCPUs (AMD EPYC).", "RPBE single point of the bulk crystal in our DFT code, with a search for lower electronic states (6 atoms): 4 s on 16 vCPUs (AMD EPYC).", "HSE06-D3(BJ) single point of the bulk crystal in our DFT code, with a search for lower electronic states (6 atoms): 14 s on one H100.", "ωB97M-V single point of the bulk crystal in our DFT code, with a search for lower electronic states (6 atoms): 13 s on one H200."]}